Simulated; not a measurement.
{"formula": "V2CS", "space_group": "R-3m", "property": "relaxed structure and formation energy", "method": {"name": "r²SCAN", "program": "dft", "known_error": "On magnetic metals in our tests, it missed measured formation enthalpies by 0.08 eV per atom and volumes by 2% on average. Its competing phases and elements may have used any of our builds. Put on one zero, their energies agreed within 0.13 meV per atom in nine of ten, but about one magnetic run in fifty ended in another state."}, "notes": ["A learned potential took the relaxation's first steps, and DFT finished it. No distortion of lower symmetry was looked for, except any that an order of spins or orbitals brings, so the crystal may be unstable against one.", "The hull is built from a list of measured and predicted phases of these elements, in the same method. Most of those were relaxed by a learned potential and then loosely by DFT, which in a few left the potential's cell as it was.", "In our tests the cohesive energies of 22 transition metals missed by 0.4 eV per atom on average, and a compound carries its elements' errors in proportion.", "The states at the Fermi level are averaged over about 0.1 eV.", "The formation energy is relative to bcc V, graphite and orthorhombic S₈.", "Our list of phases has no other structure of this formula, so none was compared.", "r²SCAN can give a metal moments that are too large, or that the real one lacks, and can choose the wrong order."], "values": {"formation_energy_eV_per_atom": -0.793, "energy_above_hull_meV_per_atom": 170, "cohesive_energy_eV_per_atom": 5.77, "band_gap_eV": 0.0, "states_at_fermi_level_per_eV_per_atom": 0.43, "unenhanced_sommerfeld_coefficient_mJ_per_K2_per_mol_of_atoms": 1.01, "density_g_per_cm3": 5.25, "volume_Å3_per_atom": 11.55, "magnetic_order": "antiferromagnetic", "kind_of_order_is_decided_in_this_method": true, "net_moment_μB_per_formula_unit": 0.0, "dimensions_of_bonding": 3, "is_polar": false, "nearest_neighbours_Å": {"V–C": 2.06, "V–S": 2.51}, "neighbours": {"V": "3 C at 2.06 Å, 3 S at 2.51 Å and 9 V (3 at 2.68 and 6 at 3.12 Å) [VC₃S₃ octahedron, angles 77 to 99°]", "C": "6 V at 2.06 Å", "S": "6 V at 2.51 Å"}, "lowest_mixture_of_other_formulas": [{"formula": "VS", "space_group": "P6_3/mmc", "share_of_atoms": 0.5, "formation_energy_eV_per_atom": -1.319, "structure_is_from": "the Materials Project"}, {"formula": "V6C5", "space_group": "P3_112", "share_of_atoms": 0.458, "formation_energy_eV_per_atom": -0.662, "structure_is_from": "the Materials Project"}, {"formula": "C", "share_of_atoms": 0.042}], "energy_above_that_mixture_meV_per_atom": 170}, "structure": {"cell": {"a": 3.116, "c": 16.482}, "sites": [["V", "6c", 0, 0, 0.2729], ["C", "3a", 0, 0, 0], ["S", "3b", 0, 0, 0.5]], "relaxed_in": "r²SCAN", "before_relaxation": {"source": "a calculated one from the Alexandria database", "space_group": "R-3m", "cell": {"a": 3.094, "c": 16.678}, "sites": [["V", "6c", 0, 0, 0.2729], ["C", "3a", 0, 0, 0], ["S", "3b", 0, 0, 0.5]]}}, "notes_on_the_results": {"notes": ["Through its 3 C and 3 S, V shares edges with 12 V, and corners with 6 V (V–C/S–V 180°)."]}, "run_times": {"relaxation_and_ground_state": ["The learned potential PET-OMat, first guess at the structure, which DFT may not use (4 atoms): 8 s on 4 vCPUs (AMD EPYC).", "r²SCAN single point, 11 runs: from 6 s (4 atoms, 1,323 k-points, light settings) to 23 s (8 atoms, 1,024 k-points, spin-polarised) on 4 vCPUs (Intel Xeon), summing to 2.1 min.", "r²SCAN single point, 4 runs (8 atoms, spin-polarised, light settings): from 10 s (686 k-points) to 17 s (800 k-points) on 16 vCPUs (Intel Xeon), summing to 52 s.", "r²SCAN relaxation, 2 runs (4 atoms, 864 k-points): 12 s (6 steps) and 12 s (7 steps) on 4 vCPUs (Intel Xeon).", "r²SCAN relaxation, 3 runs: from 8 s (8 atoms, 432 k-points, spin-polarised, 6 steps) to 14 s (8 atoms, 1,024 k-points, spin-polarised, 5 steps) on 16 vCPUs (Intel Xeon), summing to 34 s.", "r²SCAN single point with band energies (8 atoms, 1,024 k-points, bands at 228 k-points, spin-polarised): 17 s on 16 vCPUs (Intel Xeon).", "Together these used 38 vCPU-minutes."]}}